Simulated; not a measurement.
{"material": "amorphous SiO₂/largely crystalline HfO₂ with an oxide layer of 50% Li and 50% Mg", "family": "dipole layers between amorphous silica and largely crystalline hafnia", "design": {"dopant": "Li", "codopant": "Mg", "share": 50}, "added_cations_1e14_per_cm2": {"Li": 3.63, "Mg": 3.63}, "method": "Learned potentials made this structure. NEP89 quenched the two films, and PET-MAD relaxed them, and then, with every mass set to 25 u, melted the middle of the stack at 5000 K, held it at 3200 K for 4.5 ps, cooled it to 1400 K in 9 ps and then to 100 K, and relaxed it. r²SCAN at 500 eV (PAW, Γ point, dipole correction) then relaxed it for up to 12 steps, towards 0.12 eV/Å. Atoms tagged 0 stayed where the potentials put them, and those tagged 2 moved as one body. The undoped stacks' and crystalline oxides' values were calculated beforehand in the DFT code, with the same PAW files. A threshold shift is the vacuum step of a blank, which is the same stack with a layer of HfO₂, less this stack's.", "check_against_measurements": "This method missed its check: for six elements, differences between mean shifts were 0.32 V off, where 0.25 was allowed and predicting no change gives 0.44. That supports a large change's direction, and not its size. The other quantities are unchecked. No measured shift was compared for Li.", "limits": "There is no silicon channel, gate metal or fixed charge, and the layer was put at the interface by hand. The potentials have no explicit long-range electrostatics. PET-MAD's energies favour large dipoles more than r²SCAN's do, so it probably exaggerates differences between layers. The slab's free faces can set its gap. The melt's height is fixed by an assumed volume for each oxide, which the added thickness mostly repeats.", "note": "This is one small glass. Its step scatters from glass to glass by 0.6 to 1.2 V, depending on the layer, so only the mean of many is a prediction. A state's shares are as the DFT code divides it among the atoms, and another division would give other shares.", "zero_of_the_shifts": "The blank only adds HfO₂ to HfO₂, which should shift nothing, yet its vacuum step lies 0.26 ± 0.05 V from that of the stack with no layer, for an unknown cause. So the zero of these shifts is unsure by about that much, and those from the blank were mostly more negative than the measured ones.", "threshold_shift_of_all_cells_V": {"mean": -0.678, "standard_error": 0.085, "cells": 128, "mean_from_the_stack_with_no_layer": -0.414}, "r2SCAN": {"vacuum_step_hafnia_less_silica_eV": -1.985, "slab_gap_eV": 3.311, "highest_filled_state_shares": {"O": 0.95, "Si": 0.05, "Hf": 0.0, "Mg": 0.0, "Li": 0.0}, "lowest_empty_state_shares": {"O": 0.39, "Si": 0.01, "Hf": 0.61, "Mg": 0.0, "Li": 0.0}, "threshold_shift_V": 0.401, "largest_force_left_eV_per_angstrom": 0.119, "dopants": {"Li": {"effective_coordination_number": 3.53, "oxygen_bond_angstrom": 1.993, "share_of_its_oxygens_on_Si": 0.8, "share_of_its_oxygens_on_Hf": 0.53}, "Mg": {"effective_coordination_number": 4.56, "oxygen_bond_angstrom": 2.077, "share_of_its_oxygens_on_Si": 0.41, "share_of_its_oxygens_on_Hf": 0.71}}, "Si_O_Si_bridges": 40, "oxygens_on_one_Si": 16, "O_O_bonds": 0}, "structure_from_the_learned_potentials": {"cell_angstrom": [10.5, 10.5, 28.0], "elements": "O O Si O O O O Si O O O Si O O O Si O Si Si O O O O O O O Si O Si Si O O O Si O O Si O Si O Si O O O O Si O O Si O Si O O O O Si O O Si O O Si Si O O Si Si O Si Si O O O Hf O Hf O Hf Hf Hf Hf Hf O O O O O Hf O O O O O O O Hf O Hf O Hf O Hf O O Hf O Hf O Hf O O O Hf O O O O Hf O O O O O Hf O Hf Hf O O O Hf O Hf O O O O Hf O Hf O O O O Mg O Li Li Mg Li O O O Mg O Mg Li O", "tags": "01110110011110011111010011011001010100000110011000001100011110110000110111122212122222121112121122212221112212111122212212121121121111112222212111111111111111", "positions_angstrom": [[8.967, 6.445, 8.452], [4.381, 10.171, 12.474], [1.5, 4.019, 12.313], [5.173, 6.949, 9.84], [9.405, 0.626, 8.338], [10.419, 4.181, 12.77], [9.168, 4.788, 10.587], [9.169, 3.607, 6.583], [5.308, 5.463, 5.624], [3.699, 1.316, 17.821], [5.483, 9.434, 16.823], [5.938, 9.654, 12.795], [2.916, 7.872, 12.099], [7.286, 8.563, 8.215], [1.901, 3.538, 7.865], [0.349, 10.161, 12.363], [7.956, 0.356, 10.372], [2.08, 4.445, 9.268], [9.393, 10.444, 9.786], [2.922, 9.613, 10.088], [4.008, 9.13, 7.704], [3.299, 5.412, 9.74], [6.119, 5.39, 8.057], [0.86, 5.498, 9.125], [6.187, 2.326, 10.701], [4.595, 3.249, 13.76], [3.455, 10.267, 8.7], [6.824, 0.513, 12.594], [3.082, 9.369, 11.687], [6.698, 5.622, 6.505], [3.082, 10.198, 5.542], [10.483, 0.458, 10.912], [2.336, 0.606, 7.876], [6.308, 10.139, 15.563], [7.866, 4.524, 6.158], [1.89, 2.628, 12.994], [9.377, 0.523, 6.711], [7.292, 7.122, 6.149], [1.704, 3.716, 6.262], [3.676, 7.601, 5.409], [1.979, 0.696, 6.281], [0.041, 8.634, 12.261], [6.043, 8.438, 11.797], [3.804, 6.419, 7.589], [4.608, 0.813, 9.223], [5.432, 5.441, 18.872], [4.543, 3.542, 8.97], [8.884, 2.026, 6.258], [8.414, 7.812, 9.126], [9.402, 3.874, 8.168], [4.685, 5.792, 8.78], [0.396, 0.261, 6.133], [1.581, 3.674, 10.673], [2.25, 5.322, 12.916], [2.661, 4.949, 5.699], [9.754, 5.168, 9.073], [0.123, 4.007, 5.9], [0.18, 6.525, 14.769], [7.352, 1.466, 11.363], [4.937, 6.02, 14.581], [7.742, 7.22, 10.473], [7.172, 8.71, 6.582], [8.929, 4.109, 12.048], [3.66, 2.094, 11.137], [8.358, 9.813, 6.212], [4.127, 9.036, 6.088], [3.829, 6.07, 6.006], [2.122, 2.226, 5.705], [6.254, 7.017, 11.044], [4.739, 2.293, 9.913], [5.762, 9.239, 5.916], [9.569, 8.861, 9.514], [8.094, 4.742, 13.296], [4.497, 2.364, 16.154], [0.99, 4.28, 16.204], [3.815, 9.422, 21.056], [0.314, 5.541, 22.536], [2.062, 1.585, 22.16], [5.992, 4.735, 13.762], [7.311, 4.178, 21.066], [5.442, 0.255, 18.487], [2.064, 6.838, 22.164], [9.054, 5.588, 20.585], [7.316, 7.986, 22.591], [9.051, 0.337, 20.573], [0.313, 7.984, 22.587], [3.863, 9.479, 18.976], [0.313, 4.175, 21.062], [7.221, 9.762, 18.888], [9.132, 2.902, 15.62], [0.69, 6.607, 17.981], [5.566, 8.308, 20.776], [5.918, 5.746, 11.966], [2.062, 5.587, 20.581], [5.362, 6.81, 18.088], [1.351, 10.493, 15.26], [7.311, 2.733, 22.589], [7.313, 9.424, 21.057], [9.06, 3.062, 20.773], [9.37, 6.183, 18.529], [9.062, 8.308, 20.772], [0.312, 9.423, 21.058], [7.308, 0.291, 22.531], [0.579, 4.045, 18.831], [0.888, 7.694, 16.155], [8.878, 1.713, 17.924], [9.059, 1.587, 22.159], [5.561, 3.061, 20.775], [10.458, 2.894, 17.229], [5.564, 5.59, 20.583], [6.278, 3.701, 15.672], [6.804, 4.528, 18.752], [7.552, 3.219, 17.057], [5.552, 0.965, 15.045], [3.815, 0.288, 22.53], [2.065, 3.058, 20.77], [0.313, 2.731, 22.582], [9.03, 10.07, 17.839], [5.56, 0.338, 20.571], [3.814, 7.982, 22.587], [8.929, 4.746, 17.288], [2.063, 8.308, 20.772], [1.07, 1.251, 17.042], [5.565, 6.837, 22.169], [8.64, 7.822, 17.851], [2.188, 5.034, 17.712], [5.561, 1.584, 22.16], [2.975, 1.216, 15.028], [3.988, 4.649, 18.914], [0.305, 0.29, 22.529], [3.626, 1.684, 13.11], [0.28, 9.762, 18.932], [2.121, 0.079, 18.4], [6.232, 9.122, 14.286], [10.289, 9.46, 16.287], [6.055, 1.946, 17.608], [7.31, 5.541, 22.547], [9.062, 6.838, 22.168], [3.81, 2.73, 22.589], [3.813, 4.174, 21.063], [2.06, 0.335, 20.577], [3.459, 4.023, 16.409], [3.813, 5.54, 22.538], [1.746, 8.693, 14.568], [3.988, 8.068, 17.212], [8.454, 2.54, 11.898], [1.731, 1.689, 10.84], [3.58, 6.219, 11.529], [9.905, 4.686, 14.8], [6.767, 8.07, 17.85], [10.455, 0.426, 13.76], [7.803, 10.427, 16.094], [2.02, 10.478, 12.343], [1.226, 7.345, 13.119], [2.72, 6.615, 16.506], [3.164, 5.332, 14.884], [8.859, 1.1, 14.746], [2.339, 9.298, 16.914]]}, "structure_after_r2SCAN": {"cell_angstrom": [10.5, 10.5, 28.0], "elements": "O O Si O O O O Si O O O Si O O O Si O Si Si O O O O O O O Si O Si Si O O O Si O O Si O Si O Si O O O O Si O O Si O Si O O O O Si O O Si O O Si Si O O Si Si O Si Si O O O Hf O Hf O Hf Hf Hf Hf Hf O O O O O Hf O O O O O O O Hf O Hf O Hf O Hf O O Hf O Hf O Hf O O O Hf O O O O Hf O O O O O Hf O Hf Hf O O O Hf O Hf O O O O Hf O Hf O O O O Mg O Li Li Mg Li O O O Mg O Mg Li O", "tags": "01110110011110011111010011011001010100000110011000001100011110110000110111122212122222121112121122212221112212111122212212121121121111112222212111111111111111", "positions_angstrom": [[8.967, 6.445, 8.452], [4.266, 10.136, 12.511], [1.531, 4.0, 12.268], [5.178, 6.995, 9.77], [9.405, 0.626, 8.338], [10.445, 4.108, 12.729], [9.175, 4.82, 10.582], [9.169, 3.607, 6.583], [5.308, 5.463, 5.624], [3.754, 1.45, 17.658], [5.526, 9.579, 16.511], [5.879, 9.804, 12.567], [2.796, 7.881, 12.028], [7.286, 8.563, 8.215], [1.901, 3.538, 7.865], [0.297, 10.266, 12.268], [8.026, 0.328, 10.46], [2.102, 4.45, 9.248], [9.426, 10.437, 9.764], [2.891, 9.659, 10.086], [4.008, 9.13, 7.704], [3.312, 5.426, 9.759], [6.119, 5.39, 8.057], [0.86, 5.498, 9.125], [6.386, 2.462, 10.191], [4.627, 3.48, 13.683], [3.455, 10.267, 8.7], [6.42, 0.823, 12.276], [3.0, 9.388, 11.678], [6.698, 5.622, 6.505], [3.082, 10.198, 5.542], [10.543, 0.536, 10.803], [2.336, 0.606, 7.876], [6.371, 10.34, 15.3], [7.866, 4.524, 6.158], [2.046, 2.63, 12.907], [9.377, 0.523, 6.711], [7.292, 7.122, 6.149], [1.704, 3.716, 6.262], [3.676, 7.601, 5.409], [1.979, 0.696, 6.281], [-0.101, 8.758, 12.194], [6.0, 8.63, 11.537], [3.804, 6.419, 7.589], [4.608, 0.813, 9.223], [5.494, 5.584, 18.604], [4.424, 3.572, 8.814], [8.884, 2.026, 6.258], [8.414, 7.812, 9.126], [9.402, 3.874, 8.168], [4.685, 5.792, 8.78], [0.396, 0.261, 6.133], [1.617, 3.648, 10.634], [2.229, 5.343, 12.839], [2.661, 4.949, 5.699], [9.754, 5.168, 9.073], [0.123, 4.007, 5.9], [0.103, 6.684, 14.647], [7.323, 1.598, 11.148], [4.966, 6.227, 14.586], [7.761, 7.246, 10.489], [7.172, 8.71, 6.582], [8.948, 4.146, 12.033], [3.91, 2.216, 11.11], [8.358, 9.813, 6.212], [4.127, 9.036, 6.088], [3.829, 6.07, 6.006], [2.122, 2.226, 5.705], [6.236, 7.127, 10.968], [4.804, 2.354, 9.74], [5.762, 9.239, 5.916], [9.586, 8.856, 9.488], [8.141, 4.861, 13.256], [4.522, 2.529, 16.026], [1.012, 4.431, 16.016], [3.865, 9.543, 20.784], [0.363, 5.662, 22.264], [2.112, 1.707, 21.887], [6.021, 4.947, 13.748], [7.36, 4.299, 20.794], [5.491, 0.342, 18.227], [2.113, 6.959, 21.892], [9.103, 5.709, 20.312], [7.365, 8.107, 22.318], [9.1, 0.459, 20.3], [0.362, 8.105, 22.314], [3.918, 9.583, 18.71], [0.362, 4.296, 20.789], [7.268, 9.849, 18.623], [9.157, 2.985, 15.441], [0.691, 6.742, 17.813], [5.615, 8.429, 20.503], [5.894, 5.92, 11.962], [2.112, 5.708, 20.308], [5.444, 6.947, 17.806], [1.414, 10.641, 15.006], [7.36, 2.854, 22.316], [7.362, 9.545, 20.784], [9.109, 3.183, 20.5], [9.357, 6.301, 18.258], [9.112, 8.429, 20.5], [0.361, 9.544, 20.785], [7.357, 0.412, 22.258], [0.559, 4.182, 18.605], [0.832, 7.874, 16.006], [8.952, 1.855, 17.763], [9.108, 1.708, 21.886], [5.611, 3.182, 20.502], [10.523, 3.001, 16.992], [5.614, 5.711, 20.31], [6.297, 3.863, 15.572], [6.887, 4.681, 18.514], [7.616, 3.329, 16.872], [5.585, 1.162, 14.792], [3.864, 0.409, 22.257], [2.114, 3.18, 20.497], [0.363, 2.852, 22.309], [9.081, 10.25, 17.622], [5.61, 0.46, 20.298], [3.863, 8.104, 22.314], [8.95, 4.942, 16.93], [2.113, 8.429, 20.5], [1.136, 1.385, 16.812], [5.614, 6.958, 21.896], [8.721, 7.958, 17.541], [2.188, 5.196, 17.524], [5.61, 1.705, 21.887], [3.072, 1.332, 14.919], [4.051, 4.8, 18.66], [0.354, 0.412, 22.256], [3.862, 1.794, 13.049], [0.334, 9.87, 18.68], [2.179, 0.19, 18.144], [6.418, 9.339, 14.012], [10.32, 9.679, 16.067], [6.113, 2.06, 17.421], [7.359, 5.662, 22.274], [9.111, 6.96, 21.896], [3.859, 2.852, 22.316], [3.863, 4.296, 20.791], [2.11, 0.457, 20.304], [3.464, 4.153, 16.246], [3.862, 5.662, 22.266], [1.714, 8.796, 14.4], [4.049, 8.158, 16.834], [8.364, 2.616, 11.874], [1.851, 1.71, 10.856], [3.497, 6.253, 11.498], [9.826, 4.867, 14.726], [6.842, 8.199, 17.462], [10.415, 0.6, 13.618], [7.834, 10.657, 15.888], [1.963, 10.514, 12.319], [1.083, 7.44, 13.004], [2.685, 6.744, 16.302], [3.174, 5.447, 14.71], [8.905, 1.277, 14.548], [2.378, 9.416, 16.674]]}, "run_times": ["melt and quench of 2 cells with the learned potential PET-MAD, 64 runs (158 atoms): 2,810 to 4,881 s each on 4 vCPUs (AMD EPYC, Intel Xeon).", "r²SCAN relaxation, 128 runs (158 atoms): 86 to 916 s each on 16 vCPUs (AMD EPYC, Intel Xeon).", "HSE06 single point, 4 runs (158 atoms): 367 to 1,049 s each on 16 vCPUs (AMD EPYC, Intel Xeon)."]}